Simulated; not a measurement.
{"formula": "ZnMn2O4", "space_group": "I4_1/amd", "property": "relaxed structure and ground state", "method": {"name": "vdW-DF3-opt2", "program": "VASP 6.6.1", "in_general": "The crystal is relaxed with density functional theory in VASP, a plane-wave PAW code, using vdW-DF3-opt2, a nonlocal van der Waals functional, with spin. DFT starts from a learned potential's guess (PET-MAD or PET-OMat) where that lies near the starting structure, and from the starting structure too where the guess goes far. A few collinear magnetic orders are tried wherever a moment survives, and the relaxation keeps the starting symmetry unless such an order lowers it. All this is at 0 K, for perfectly ordered crystals, without zero-point energy, spin–orbit coupling or a Hubbard U. VASP gives the energies, forces and stresses, and our own optimiser moves the atoms and the cell, with the stress corrected for the finite cutoff.", "caveats": ["This functional's exchange is a GGA's, which makes a magnetic insulator's gap far too narrow, or closes it. In our test rev-vdW-DF2 gave NiCl₂ 1.0 eV, where HSE06 gave 4.2."]}, "notes": ["This functional's exchange is a GGA's, which makes a magnetic insulator's gap far too narrow, or closes it. In our test rev-vdW-DF2 gave NiCl₂ 1.0 eV, where HSE06 gave 4.2."], "structure": {"origin_choice": 2, "cell": {"a": 5.705, "c": 9.253}, "sites": [["Zn", "4a", 0, 0.75, 0.125], ["Mn", "8d", 0, 0, 0.5], ["O", "16h", 0, 0.0247, 0.2549]], "relaxed_in": "vdW-DF3-opt2", "starting_structure": "a measured one from the Crystallography Open Database", "before_relaxation": {"space_group": "I4_1/amd", "origin_choice": 2, "cell": {"a": 5.722, "c": 9.236}, "sites": [["Zn", "4a", 0, 0.75, 0.125], ["Mn", "8d", 0, 0, 0.5], ["O", "16h", 0, 0.023, 0.261]]}}, "values": {"volume_Å3_per_atom": 10.75, "density_g_per_cm3": 5.28, "formation_energy_eV_per_atom": -1.78, "band_gap_eV": 0.75, "least_direct_gap_eV": 0.85, "magnetic_order": "antiferromagnetic", "net_spin_moment_μB_per_formula_unit": 0.0, "largest_atomic_spin_moment_μB": 3.07}, "measured": ["Measured at an unlisted temperature: a = 5.722 Å and c = 9.236 Å (Annales de Chimie, page 301, 1972; COD 9012842). The relaxed volume is 0.4% smaller. In the measured cell, the relaxed fractional coordinates put every atom within 0.06 Å of its measured place."], "notes_on_the_results": {"notes": ["Relaxed ZnMn₂O₄: space group I4_1/amd, 14 atoms in the primitive cell, 10.75 Å³ per atom, 5.28 g/cm³", "Neighbours: Zn has 4 O at 1.97 Å [ZnO₄ tetrahedron, angles 105 to 112°]. Mn has 6 O (4 at 1.92 and 2 at 2.27 Å) [MnO₆ octahedron, uneven bonds, angles 84 to 96°]. O has 3 Mn (2 at 1.92 and 1 at 2.27 Å) and 1 Zn at 1.97 Å. The shortest Mn–Mn distance is 2.85 Å, Zn–Mn 3.39 Å and Zn–Zn 3.67 Å.", "Formation energy: −1.780 eV per atom, from hcp Zn (space group P6_3/mmc), antiferromagnetic fcc Mn (space group Fm-3m, not its usual form) and O₂ molecules.", "Magnetism: antiferromagnetic, with no net moment. Spins are opposed in all of the Mn–Mn pairs at 2.85 Å and in half at 3.07 Å. The spins form alternating (110) layers, 2.0 Å apart. The moments within atomic spheres, whose radii are about 0.4 of each atom's shortest bond and so grow with it, are Mn ±3.07, O ±0.05 μB.", "This is the lowest state found from eight collinear starts. On the structure relaxed from parallel spins, rougher runs with fewer k-points give the states these energies in meV per Mn, by the share of Mn–Mn pairs that are opposed: this order (all at 2.86 Å, half at 3.09 Å and all at 5.47 Å), −120; all at 2.86 Å, half at 3.09 Å and none at 5.47 Å, −116; half at 2.86 Å, 3/4 at 3.09 Å and half at 5.47 Å, −92; half at 2.86 Å, half at 3.09 Å and half at 5.47 Å, −75; parallel, 0. With each relaxed and with the full k-points, this state lies 125 meV per Mn below parallel spins. The list leaves out further states, from −65 up.", "This order strains the crystal by up to 0.7%, which is averaged out in the structure above.", "Band gap (vdW-DF3-opt2): 0.75 eV, indirect, from the zone-boundary point k = (0.5, 0.5, 0) to a point near k = (0.5, 0.48, 0.47). The least direct gap is 0.85 eV, at a point near k = (0.49, 0.48, 0.46). Here k is in the reciprocal axes of the conventional cell."]}, "run_times": {"this_calculation": ["VASP, vdW-DF3-opt2 single point, 9 runs (14 atoms, spin-polarised): from 60 s (75 k-points, light settings) to 2.9 min (128 k-points) on 16 vCPUs, summing to 17 min.", "VASP, vdW-DF3-opt2 single point, 5 runs (28 atoms, spin-polarised): from 1.9 min to 3.8 min (both of those: 32 k-points, light settings) on 32 vCPUs, summing to 15 min.", "The learned potential PET-OMat, finite-difference Hessian to precondition DFT's relaxation, 4 runs: from 10 s (14 atoms) to 17 s (28 atoms) on 4 vCPUs (AMD EPYC), summing to 53 s.", "VASP, vdW-DF3-opt2 relaxation, 3 runs (14 atoms, spin-polarised): from 5.3 min (75 k-points, 3 steps) to 9.2 min (75 k-points, 4 steps) on 16 vCPUs, summing to 23 min.", "VASP, vdW-DF3-opt2 relaxation (28 atoms, 36 k-points, spin-polarised, 4 steps): 12 min on 32 vCPUs (AMD EPYC).", "VASP, vdW-DF3-opt2 single point with band energies (14 atoms, 128 k-points, bands at 273 k-points, spin-polarised): 8.6 min on 16 vCPUs (AMD EPYC).", "Together these used 27 vCPU-hours."]}}